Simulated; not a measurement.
{"formula": "Sr3Au9Ge2", "space_group": "Pnnm", "property": "relaxed structure and formation energy", "method": {"name": "r²SCAN", "program": "dft", "known_error": "On alloys and other crystals with few anions or none in our tests, it missed measured formation enthalpies by 0.05 eV per atom and volumes by 1.5% on average. Its competing phases and elements may have used any of our builds. Put on one zero, their energies agreed within 0.13 meV per atom in nine of ten, but about one magnetic run in fifty ended in another state."}, "notes": ["A learned potential took the relaxation's first steps, and DFT finished it. No distortion of lower symmetry was looked for, except any that an order of spins or orbitals brings, so the crystal may be unstable against one.", "The values with spin–orbit coupling rest on a further run, with no atom moved. All the others leave it out.", "The hull is built from a list of measured and predicted phases of these elements, in the same method. Most of those were relaxed by a learned potential and then loosely by DFT, which in a few left the potential's cell as it was.", "In our tests the cohesive energies of 22 transition metals missed by 0.4 eV per atom on average, and a compound carries its elements' errors in proportion.", "The states at the Fermi level are averaged over about 0.1 eV.", "A label such as Sr1 counts that element's sites, in the structure's order.", "The formation energy is relative to fcc Sr (ferromagnetic in r²SCAN, unlike the real metal; the moments lower that metal by about 8 meV per Sr atom), fcc Au and diamond Ge.", "Our list of phases has no other structure of this formula, so none was compared."], "values": {"formation_energy_eV_per_atom": -0.573, "energy_above_hull_meV_per_atom": 5, "cohesive_energy_eV_per_atom": 3.71, "band_gap_eV": 0.0, "states_at_fermi_level_per_eV_per_atom": 0.38, "unenhanced_sommerfeld_coefficient_mJ_per_K2_per_mol_of_atoms": 0.88, "density_g_per_cm3": 11.95, "volume_Å3_per_atom": 21.64, "magnetic_order": "none", "formation_energy_with_spin_orbit_eV_per_atom": -0.574, "band_gap_with_spin_orbit_eV": 0.0, "states_at_fermi_level_with_spin_orbit_per_eV_per_atom": 0.37, "dimensions_of_bonding": 3, "is_polar": false, "nearest_neighbours_Å": {"Au–Ge": 2.54, "Au–Au": 2.81, "Sr–Au": 3.12}, "neighbours": {"Sr1": "12 Au at 3.12 to 3.51 Å", "Sr2": "13 Au at 3.18 to 3.80 Å and 3 Ge (2 at 3.28 and 1 at 3.32 Å)", "Au1": "8 Au (2 at 2.83, 2 at 2.92 and 4 at 3.13 Å) and 4 Sr at 3.41 Å [cuboctahedron]", "Au2": "1 Ge at 2.75 Å, 7 Au at 2.81 to 3.13 Å and 4 Sr (1 at 3.31, 1 at 3.34 and 2 at 3.51 Å)", "Au3": "2 Ge at 2.58 Å (124° apart), 4 Au (2 at 2.91, 1 at 2.92 and 1 at 3.14 Å) and 4 Sr (1 at 3.12, 2 at 3.34 and 1 at 3.55 Å)", "Au4": "1 Ge at 2.61 Å, 5 Au (1 at 2.83, 2 at 2.86 and 2 at 2.94 Å) and 4 Sr (2 at 3.18, 1 at 3.23 and 1 at 3.71 Å) [1 more Au at 3.66 Å]", "Au5": "1 Ge at 2.54 Å, 4 Au (1 at 2.81, 2 at 2.86 and 1 at 3.14 Å) and 4 Sr (2 at 3.29 and 2 at 3.33 Å)", "Ge": "5 Au at 2.54 to 2.75 Å and 3 Sr (2 at 3.28 and 1 at 3.32 Å) [2 more Sr at 3.74 Å]"}, "lowest_mixture_of_other_formulas": [{"formula": "SrAu3Ge", "space_group": "P4/nmm", "share_of_atoms": 0.714, "formation_energy_eV_per_atom": -0.554, "structure_is_from": "the Materials Project"}, {"formula": "SrAu5", "space_group": "P6/mmm", "share_of_atoms": 0.143, "formation_energy_eV_per_atom": -0.482, "structure_is_from": "the Materials Project"}, {"formula": "SrAu2", "space_group": "Imma", "share_of_atoms": 0.143, "formation_energy_eV_per_atom": -0.793, "structure_is_from": "the Materials Project"}], "energy_above_that_mixture_meV_per_atom": 5}, "structure": {"cell": {"a": 9.63, "b": 13.807, "c": 4.557}, "sites": [["Sr", "2a", 0, 0, 0], ["Sr", "4g", 0.0056, 0.3159, 0], ["Au", "2d", 0, 0.5, 0.5], ["Au", "4g", 0.2228, 0.5017, 0], ["Au", "4g", 0.2633, 0.1321, 0], ["Au", "4g", 0.2762, 0.8672, 0], ["Au", "4g", 0.3992, 0.3391, 0], ["Ge", "4g", 0.3395, 0.6834, 0]], "relaxed_in": "r²SCAN", "before_relaxation": {"source": "a guess, made by putting other elements into another crystal's structure, and relaxing or resizing it with learned potentials", "space_group": "Pnnm", "cell": {"a": 9.647, "b": 13.81, "c": 4.559}, "sites": [["Sr", "2a", 0, 0, 0], ["Sr", "4g", 0.0058, 0.3154, 0], ["Au", "2d", 0, 0.5, 0.5], ["Au", "4g", 0.2251, 0.5009, 0], ["Au", "4g", 0.2655, 0.1319, 0], ["Au", "4g", 0.2766, 0.8659, 0], ["Au", "4g", 0.4005, 0.3368, 0], ["Ge", "4g", 0.3384, 0.6812, 0]]}}, "notes_on_the_results": {"notes": ["The relaxed crystal is itself among the listed phases, one built by analogy with a form of Ca₃Au₉Ge₂.", "No lower state came from starting with parallel spins."]}, "run_times": {"relaxation_and_ground_state": ["The learned potential PET-MAD, first guess at the structure, which DFT may not use (28 atoms): 20 s on 4 vCPUs (Intel Xeon).", "r²SCAN single point (28 atoms, 16 k-points, spin-polarised): 52 s on 4 vCPUs (Intel Xeon).", "r²SCAN single point, 4 runs (28 atoms): from 11 s (60 k-points, light settings) to 56 s (162 k-points) on 16 vCPUs (Intel Xeon), summing to 2.4 min.", "r²SCAN relaxation, 2 runs (28 atoms): 58 s (162 k-points, 4 steps) and 64 s (72 k-points, 5 steps) on 16 vCPUs (Intel Xeon).", "r²SCAN single point with band energies (28 atoms, 72 k-points, bands at 84 k-points): 93 s on 16 vCPUs (Intel Xeon).", "r²SCAN single point with density of states (28 atoms, 63 k-points, 504-point k-mesh for the density of states): 92 s on 16 vCPUs (Intel Xeon).", "r²SCAN+SOC single point with density of states (28 atoms, 63 k-points, 504-point k-mesh for the density of states): 3.6 min on 16 vCPUs (Intel Xeon).", "Together these used 3.1 vCPU-hours."]}}